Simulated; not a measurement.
{"formula": "AgMn(IO3)4", "space_group": "P-1", "property": "orbital make-up of the electronic states", "method": {"name": "r²SCAN+rVV10, with Löwdin's projections of the states", "program": "our DFT code", "known_error": "In our tests on 61 crystals, our DFT code and VASP agreed within 0.05 eV on a centre and 1 point on a share nine times in ten, but another choice of orbitals often changes a share by 10 to 60% of itself, and typically moves a centre by 0.1 eV, or by 0.3 for an early metal's d and 0.7 for a metal's p."}, "notes": ["Our DFT code projects the states on free atoms' orbitals, made orthogonal by Löwdin's method, and our own script averages over energy, so counts and shares are approximate.", "A shell's centre is the mean energy of the middle 80% of its filled states, over all its element's atoms, and its marks are the means around their 10% and 90% points. Its count includes its share of the bonds, so a formally empty shell has one too.", "What a shell has below the lowest energy that is counted, as in the 2s bands of N, O and F, is left out, so its count can be short.", "Energies are from the valence-band top, and states are counted down to −12 eV. A shell may have gaps between its marks, so its centre is a mean and needn't be a level. Weight in a distant band can pull a mark far out, and the centre too.", "The shares of the highest filled and the lowest empty state are means over any states that are degenerate with them. Those within 0.3 eV can differ, since a flatter band nearby can outweigh that state.", "The rest of the states lies in shells that aren't named, such as most elements' outer s, or in no orbital, as between the atoms. Most metals' empty p shells aren't projected on, so their neighbours' counts and shares take in part of that weight.", "These states are calculated without spin–orbit coupling, which would split I 5p.", "The remaining notes are on the crystal's structure and ground state.", "Without a U, the gap in r²SCAN+rVV10 of a compound with moments on an open d shell can be several times too narrow.", "r²SCAN+rVV10 can choose the wrong magnetic order, or give one to a crystal that really has none."], "values": {"filled_shells": {"Ag 4d": {"electrons_per_atom": 9.9, "centre_eV": -1.51, "lower_mark_eV": -3.2, "upper_mark_eV": -0.8}, "Mn 3d": {"electrons_per_atom": 4.9, "centre_eV": -3.0, "lower_mark_eV": -6.0, "upper_mark_eV": -0.6}, "I 5p": {"electrons_per_atom": 2.1, "centre_eV": -6.16, "lower_mark_eV": -7.5, "upper_mark_eV": -2.8}, "O 2p": {"electrons_per_atom": 4.8, "centre_eV": -3.57, "lower_mark_eV": -6.9, "upper_mark_eV": -1.6}}, "shares_within_0.3_eV_of_the_valence_band_top_percent": {"Mn 3d": 50, "O 2p": 38, "Ag 4d": 3, "I 5p": 3, "the rest": 6}, "shares_within_0.3_eV_of_the_conduction_band_bottom_percent": {"Mn 3d": 51, "O 2p": 33, "I 5p": 7, "Ag 4d": 1, "the rest": 8}, "shares_of_the_highest_filled_state_percent": {"Mn 3d": 51, "O 2p": 38, "I 5p": 3, "Ag 4d": 2, "the rest": 6}, "shares_of_the_lowest_empty_state_percent": {"Mn 3d": 50, "O 2p": 32, "I 5p": 9, "the rest": 9}}, "structure": {"cell": {"a": 6.995, "b": 7.587, "c": 10.174, "alpha": 89.85, "beta": 103.12, "gamma": 100.5}, "sites": [["Ag", "2i", 0.1072, 0.1464, 0.4188], ["Mn", "2i", 0.4184, 0.0062, 0.7237], ["I", "2i", 0.1542, 0.3146, 0.7522], ["I", "2i", 0.2403, 0.7692, 0.0156], ["I", "2i", 0.2923, 0.2755, 0.1411], ["I", "2i", 0.3515, 0.6599, 0.4917], ["O", "2i", 0.0627, 0.2851, 0.1939], ["O", "2i", 0.1032, 0.7192, 0.238], ["O", "2i", 0.1152, 0.3892, 0.5795], ["O", "2i", 0.1594, 0.0791, 0.7013], ["O", "2i", 0.1832, 0.1528, 0.9809], ["O", "2i", 0.2185, 0.5301, 0.9922], ["O", "2i", 0.2667, 0.8118, 0.6002], ["O", "2i", 0.3343, 0.0753, 0.246], ["O", "2i", 0.3793, 0.831, 0.8865], ["O", "2i", 0.4573, 0.1737, 0.5562], ["O", "2i", 0.4667, 0.7875, 0.1579], ["O", "2i", 0.4743, 0.4312, 0.3734]], "relaxed_in": "r²SCAN+rVV10", "starting_structure": "a measured one from the Crystallography Open Database"}, "ground_state": {"method": "r²SCAN+rVV10", "program": "our DFT code", "energy_above_hull_meV_per_atom": 6, "magnetic_order": "antiferromagnetic"}, "run_times": {"this_property": ["Our DFT code, r²SCAN+rVV10 single point with density of states (72 atoms, 3×3×3 k-mesh, 252-point k-mesh for the density of states, spin-polarised): 30 min on 16 vCPUs (Intel Xeon)."]}}